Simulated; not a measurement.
{"reaction": "Hf(NMe2)3(NEt2) → Hf(NMe2)2(NEt2) + NMe2", "what": "Loss of NMe2 from (diethylamido)tris(dimethylamido)hafnium as a radical, in the gas", "ligands": {"NMe2": "dimethylamido", "NEt2": "diethylamido"}, "about": "Each species is calculated as one uncharged molecule in vacuum, in its lowest form found, whatever its form in a real solid, liquid or vapour. Molecules are chosen to fill series, and some have never been made.", "series": ["Loss of NMe2 from M(NMe2)3(NEt2) as a radical, in the gas", "Loss of X from Hf(NEt2)X3 as a radical, in the gas", "Loss of NMe2 from Hf(NMe2)3Z as a radical, in the gas"], "method": {"program": "The DFT code, in Gaussian basis sets, with all electrons and scalar relativity (X2C).", "structures": "Shapes, conformers and spins were searched with the learned potential OrbMol-v2. The lowest few of each spin were then relaxed in PBE0-D3(BJ), which also gave the harmonic vibrations. That used x2c-TZVPPall on C and H, and the energies' basis on other atoms.", "energies": "Single points on those structures, each with a search for lower electronic states, in x2c-TZVPPall (quadruple zeta from K on) with added diffuse functions, and with no counterpoise correction. Open shells are unrestricted, and so is a singlet where that lowers it. Each species has the spin that is lowest in ωB97M-V, which is the main method. ωB97M(2) is a double hybrid. Its second-order term can fail badly for a partly filled d shell, above all in the first row.", "thermal_terms": "An ideal gas at 1 bar, of rigid rotors with PBE0-D3(BJ)'s unscaled harmonic vibrations. The entropy of modes under about 100 cm⁻¹ is damped by Grimme's formula. Only one conformer counts, so entropies and free energies of floppy molecules are rough. All the methods share these terms, and the spin–orbit shift.", "charges_and_bond_orders": "Intrinsic charges and spin populations come from the DFT code's own form of intrinsic atomic orbitals, and bond orders are Wiberg–Mayer indices in similar orbitals.", "spin_orbit_coupling": "Its shift is that of self-consistent two-component PBE0, in a triple-zeta basis with spin–orbit core potentials on heavy atoms. A light degenerate radical has its first-order lowering instead, and a free F, Cl or Br atom has its hydride's shift plus that lowering (an atom's from the DFT code's built-in PBE atom)."}, "check_against_measurements": "This reaction counts as unchecked, as the check had too few cases like it. On 30 measured transition metals' bond enthalpies (nearly all to F, Cl or methyl, and none of them to Zr or Hf), ωB97M-V is off by a mean of 18 kJ/mol (4.8%), and passes the marks that were set beforehand.", "check_of_the_search": "Of 139 random reactions that were searched again, with 2.5 times the effort and other random starts, 0 of 263 species and 2 of 32 saddles came out over 4 kJ/mol lower. The largest fall in a barrier was 41 kJ/mol (13%). The reaction enthalpies moved by a mean of 0.1 kJ/mol (0.04%). That leaves out 1 whose repeat hadn't ended.", "products_less_reactants": {"enthalpy_at_298_K_kJ_per_mol": {"ωB97M-V": 398.1, "PBE0-D3(BJ)": 377.7, "r²SCAN-D4": 366.2, "ωB97M(2)": 399.5}, "agreement": "The 4 values agree on its sign. They span 33 kJ/mol, or 8% of ωB97M-V's.", "no_value": {"CCSD(T)": "A run failed, or lacked memory."}, "its_parts_kJ_per_mol": {"ωB97M-V electronic energy": 407.7, "spin–orbit shift": 0.1, "PBE0-D3(BJ) zero-point energy": -10.9, "heating to 298 K": 1.3}, "PBE0-D3(BJ)_entropy_at_298_K_J_per_mol_K": 197, "ωB97M-V_Gibbs_energy_at_1_bar_kJ_per_mol": {"298 K": 339, "500 K": 299, "700 K": 258}, "D3(BJ)_dispersion's_part_of_PBE0's_value_kJ_per_mol": 24.1}, "the_broken_bond_in_PBE0-D3(BJ)": {"ligand": "NMe2", "distances_Å": {"Hf–N": 2.043}, "bond_order": 0.93, "relaxed_force_constant_N_per_m": 288, "ligand's_intrinsic_charge_e": -0.36, "ligand's_Bader_charge_e": -0.62, "electronic_energy_to_part_the_unrelaxed_fragments_kJ_per_mol": 401, "their_relaxation_afterwards_kJ_per_mol": {"the rest": -13, "the ligand": -1}}, "ceilings_on_the_rate": {"method": "A rough ceiling, as no path was searched: the equilibrium constant, times the rate at which the two products would rejoin if every collision of hard spheres 5 Å across did so, and at most kT/h. A barrier to rejoining, a change of spin or the need to line up makes the real rate lower, perhaps by powers of ten. It's the forward rate alone, in the high-pressure limit, so a small molecule at a reactor's pressure can be far slower, and a surface far faster. The rates aren't checked against measurements, and an error of 10 kJ/mol changes one 8-fold at 300 °C. The methods share their entropies, whose error can be tenfold too, and isn't in the spread.", "200 °C": {"log10_of_the_rate_per_s": {"ωB97M-V": -23.8, "PBE0-D3(BJ)": -21.5, "r²SCAN-D4": -20.3, "ωB97M(2)": -23.9}, "spread_across_methods_in_powers_of_ten": 3.7, "in_ωB97M-V": {"set_by": "the products' parting", "ΔH_kJ_per_mol": 396, "log10_of_the_prefactor_of_exp(−ΔH/RT)_per_s": 20.0}}, "300 °C": {"log10_of_the_rate_per_s": {"ωB97M-V": -16.1, "PBE0-D3(BJ)": -14.3, "r²SCAN-D4": -13.2, "ωB97M(2)": -16.2}, "spread_across_methods_in_powers_of_ten": 3.0, "in_ωB97M-V": {"set_by": "the products' parting", "ΔH_kJ_per_mol": 395, "log10_of_the_prefactor_of_exp(−ΔH/RT)_per_s": 19.9}}, "400 °C": {"log10_of_the_rate_per_s": {"ωB97M-V": -10.8, "PBE0-D3(BJ)": -9.2, "r²SCAN-D4": -8.3, "ωB97M(2)": -10.9}, "spread_across_methods_in_powers_of_ten": 2.6, "in_ωB97M-V": {"set_by": "the products' parting", "ΔH_kJ_per_mol": 394, "log10_of_the_prefactor_of_exp(−ΔH/RT)_per_s": 19.8}}}, "species": [{"species": "Hf(NMe2)3(NEt2)", "name": "(diethylamido)tris(dimethylamido)hafnium", "formula": "C10H28HfN4", "spin": "singlet", "starts_relaxed": {"by the learned potential": 48, "by DFT, until clearly higher": 2}, "in_PBE0-D3(BJ)": {"bonds_to_the_centre": [{"ligand": "NMe2", "count": 3, "distances_Å": {"Hf–N": 2.036}, "bond_order": 0.95, "relaxed_force_constant_N_per_m": 305, "ligand's_intrinsic_charge_e": -0.34}, {"ligand": "NEt2", "count": 1, "distances_Å": {"Hf–N": 2.038}, "bond_order": 0.95, "relaxed_force_constant_N_per_m": 292, "ligand's_intrinsic_charge_e": -0.32}], "angles_degrees": {"N–Hf–N": [108, 109, 110, 112]}, "centre's_charge_e": {"intrinsic": 1.35, "Bader": 2.44}, "dipole_moment_D": 0.28, "highest_filled_level_eV": -5.66, "orbital_gap_eV": 5.39, "zero_point_energy_kJ_per_mol": 1002.5, "entropy_at_298_K_J_per_mol_K": 676, "strongest_harmonic_infrared_bands_[cm⁻¹,km/mol]": [[990, 344], [1214, 132], [1290, 151], [2961, 701], [2990, 227]], "atoms_Å": "Hf 0.000 0.000 0.000; C -2.681 1.069 -1.174; N -2.009 0.286 -0.171; C -2.936 -0.299 0.765; H -3.378 0.460 -1.769; H -3.270 1.885 -0.728; H -1.964 1.522 -1.862; H -2.407 -0.864 1.539; H -3.634 -0.992 0.272; H -3.542 0.467 1.272; C -0.033 1.064 2.782; N 0.480 -0.017 1.977; C 1.232 -0.966 2.753; H -0.685 0.701 3.591; H 0.772 1.651 3.249; H -0.630 1.756 2.176; H 0.622 -1.412 3.553; H 2.104 -0.501 3.237; H 1.595 -1.780 2.124; C 0.962 1.626 -2.384; N 0.930 1.554 -0.945; C 1.617 2.663 -0.337; H 0.459 2.529 -2.762; H 1.991 1.641 -2.775; H 0.460 0.762 -2.832; H 2.677 2.700 -0.634; H 1.171 3.628 -0.620; H 1.586 2.590 0.753; C -1.522 -2.938 -1.284; C -0.021 -2.899 -1.478; N 0.592 -1.751 -0.858; C 2.040 -1.831 -0.797; C 2.750 -1.804 -2.143; H -1.997 -2.050 -1.706; H -1.947 -3.818 -1.770; H -1.777 -2.979 -0.223; H 0.197 -2.934 -2.555; H 0.419 -3.817 -1.055; H 2.343 -2.735 -0.245; H 2.420 -0.986 -0.199; H 2.480 -2.668 -2.753; H 2.488 -0.901 -2.696; H 3.833 -1.821 -2.006"}}, {"species": "Hf(NMe2)2(NEt2)", "name": "(diethylamido)bis(dimethylamido)hafnium", "formula": "C8H22HfN3", "spin": "doublet", "⟨S²⟩_in_ωB97M-V": 0.752, "starts_relaxed": {"by the learned potential": 40, "by DFT, until clearly higher": 2}, "in_PBE0-D3(BJ)": {"bonds_to_the_centre": [{"ligand": "NMe2", "count": 2, "distances_Å": {"Hf–N": 2.02}, "bond_order": 1.02, "relaxed_force_constant_N_per_m": 303, "ligand's_intrinsic_charge_e": -0.31}, {"ligand": "NEt2", "count": 1, "distances_Å": {"Hf–N": 2.023}, "bond_order": 1.0, "relaxed_force_constant_N_per_m": 300, "ligand's_intrinsic_charge_e": -0.31}], "angles_degrees": {"N–Hf–N": [115, 116, 120]}, "centre's_charge_e": {"intrinsic": 0.95, "Bader": 1.85}, "centre's_intrinsic_spin_population": 1.01, "dipole_moment_D": 0.85, "highest_filled_level_eV": -3.92, "orbital_gap_eV": 3.03, "zero_point_energy_kJ_per_mol": 788.8, "entropy_at_298_K_J_per_mol_K": 593, "strongest_harmonic_infrared_bands_[cm⁻¹,km/mol]": [[982, 164], [1295, 99], [2967, 498], [2975, 124], [3009, 151]], "atoms_Å": "Hf 0.000 0.000 0.000; C 1.524 -0.649 -2.456; N 0.295 -0.950 -1.758; C -0.529 -1.882 -2.481; H 1.338 -0.180 -3.434; H 2.125 -1.552 -2.629; H 2.149 0.039 -1.874; H -0.017 -2.842 -2.636; H -0.801 -1.495 -3.473; H -1.457 -2.079 -1.941; C 1.285 2.756 -0.858; N 0.746 1.878 0.145; C 0.747 2.483 1.457; H 0.716 3.695 -0.921; H 2.331 3.024 -0.649; H 1.250 2.289 -1.845; H 0.344 1.793 2.209; H 1.762 2.748 1.783; H 0.138 3.398 1.489; C -1.715 -2.573 2.394; C -1.754 -1.953 1.005; N -1.700 -0.503 0.976; C -2.847 0.143 1.559; C -2.878 1.629 1.273; H -2.587 -2.284 2.982; H -0.820 -2.249 2.928; H -1.705 -3.663 2.327; H -2.645 -2.313 0.466; H -0.888 -2.350 0.442; H -3.764 -0.321 1.160; H -2.881 -0.013 2.646; H -3.775 2.084 1.696; H -2.014 2.135 1.707; H -2.872 1.818 0.197"}}, {"species": "NMe2", "name": "dimethylaminyl radical", "formula": "C2H6N", "smiles": "C[N]C", "spin": "doublet", "⟨S²⟩_in_ωB97M-V": 0.754}], "run_times": ["search over shapes, conformers and spins, with the learned potential OrbMol-v2, 3 runs (9 to 43 atoms): 11 to 675 s each on 4 vCPUs (AMD EPYC).", "PBE0-D3(BJ) relaxations and vibrations, in the DFT code, 2 runs (34 to 43 atoms): 1,092 to 1,283 s each on 16 vCPUs (AMD EPYC).", "single points in four functionals, with PBE0's charges and bond orders, in the DFT code, 2 runs (34 to 43 atoms): 362 to 421 s each on 16 vCPUs (AMD EPYC).", "PBE0-D3(BJ) relaxations and vibrations, in the DFT code (9 atoms): 16 s on 4 vCPUs (AMD EPYC).", "single points in four functionals, with PBE0's charges and bond orders, in the DFT code (9 atoms): 31 s on 4 vCPUs (AMD EPYC).", "PBE0 single points without and with spin–orbit coupling, in the DFT code, 2 runs (34 to 43 atoms): 47 to 151 s each on 16 vCPUs (AMD EPYC).", "CCSD(T) in a triple-zeta basis, and MP2 in a quadruple-zeta one, in the DFT code (43 atoms): 192 s on one H200.", "CCSD(T), not tried on CPUs once it had given no value on a GPU: 2 s on 4 vCPUs (AMD EPYC).", "PBE0 single points without and with spin–orbit coupling, in the DFT code (9 atoms): 23 s on 4 vCPUs (AMD EPYC).", "CCSD(T) in a triple-zeta basis, and MP2 in a quadruple-zeta one, in the DFT code (9 atoms): 28 s on 8 vCPUs (AMD EPYC).", "PBE0-D3(BJ) single points of the two unrelaxed fragments, in the DFT code (34 atoms): 33 s on 16 vCPUs (AMD EPYC)."]}